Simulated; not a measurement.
{"formula": "MgCdS2", "space_group": "P-4m2", "property": "lattice thermal conductivity", "of": {"temperature_K": 300}, "method": {"name": "the phonons' Boltzmann equation with three-phonon, four-phonon and isotope scattering, and wave-like tunnelling between branches, on forces from r²SCAN", "program": "The DFT code, phono3py 4.13 and FourPhonon 1.3, with our own scripts for the force constants", "known_error": "In our test of r²SCAN near 300 K on 44 crystals that are bonded in three dimensions, it lay typically 13% above single crystals' measured values and 50% above polycrystals', and one in ten was off by a factor of 2."}, "notes": ["Mg and Cd are ordered here on sites with like surroundings, over which a real sample may mix them at random. The conductivity is the ordered model's. Scattering by disorder is left out, so the disordered alloy's may be several times lower, above all where it mixes unlike masses.", "The conductivity is a mean over directions, for the perfect lattice as it is at 0 K, whether or not that survives to this temperature.", "The force constants were fitted to the forces in 128 randomly displaced supercells, with Born charges found by perturbation theory with r²SCAN.", "The strongest bonds set the cubic forces' share, which says little of a loosely held atom.", "The carriers' medians are weighted by the heat that each mode carries, and that of the free path needn't be the product of the other two. These medians follow whichever modes still carry the heat, so more scattering can raise them.", "Branches are counted from the lowest at each wavevector.", "The phonons' mesh has 3,757 wavevectors, and a listed mode's share of the heat is that of all its equivalent wavevectors together. The modes nearest Γ also stand for the longer waves that the mesh misses, so their shares, and those of the lowest frequencies, depend on the mesh.", "Tunnelling between branches is in the conductivity, and is left out of the shares of the heat and of the medians.", "The grains' walls are taken to scatter every phonon. The values by axis within one grain have the bulk crystal's tunnelling.", "Wavevectors q are in the reciprocal axes of the conventional cell.", "The remaining notes are on the crystal's structure and ground state.", "The gap in r²SCAN is typically 20 to 30% too narrow, by our tests."], "caution": "The crystal's structure or ground state is in some doubt; see the notes after the results.", "structure": {"cell": {"a": 4.087, "c": 5.743}, "sites": [["Mg", "1a", 0, 0, 0], ["Cd", "1c", 0.5, 0.5, 0.5], ["S", "2g", 0, 0.5, 0.2367]], "relaxed_in": "r²SCAN", "starting_structure": "a calculated one from the Alexandria database"}, "values": {"conductivity_W_per_m_K": 12, "conductivity_by_axis_W_per_m_K": {"a": 13, "b": 13, "c": 9.7}, "isotopically_pure_conductivity_W_per_m_K": 12, "conductivity_in_100_nm_grains_W_per_m_K": 6.1, "conductivity_by_axis_within_one_100_nm_grain_W_per_m_K": {"a": 7.3, "b": 7.3, "c": 3.6}, "frequency_below_which_heat_is_carried_in_100_nm_grains_cm-1": {"50%": 67, "90%": 152}, "percent_of_heat_by_the_lowest_three_branches_in_100_nm_grains": 60, "lattice_thermal_diffusivity_mm2_per_s": 7.7, "isochoric_heat_capacity_MJ_per_m3_K": 1.56, "heat_carriers": {"median_free_path_nm": 96, "median_speed_km_per_s": 2.6, "median_lifetime_ps": 38, "percent_of_heat_capacity_that_carries_half_the_heat": 1.3}, "frequency_below_which_heat_is_carried_cm-1": {"50%": 42, "90%": 124}, "percent_of_heat_by_frequency_cm-1": {"0 to 20": 14, "20 to 40": 33, "40 to 60": 19, "60 to 80": 9, "80 to 100": 5, "100 to 120": 6, "120 to 140": 6, "140 to 160": 3, "over 160": 4}, "percent_of_heat_by_branch": {"1": 24, "2": 31, "3": 22, "4": 12, "5": 9, "6": 0, "7 to 12": 2}, "modes_that_carry_the_most_heat": [{"branch": 3, "at": "q = (1/17, 0, 0)", "equivalent_wavevectors": 4, "frequency_cm-1": 24, "speed_km_per_s": 4.8, "lifetime_ps": 280, "percent_of_heat": 5.0}, {"branch": 3, "at": "q = (1/17, 0, 1/13)", "equivalent_wavevectors": 8, "frequency_cm-1": 35, "speed_km_per_s": 5.0, "lifetime_ps": 95, "percent_of_heat": 3.0}, {"branch": 1, "at": "q = (0, 0, 1/13)", "equivalent_wavevectors": 2, "frequency_cm-1": 12, "speed_km_per_s": 2.7, "lifetime_ps": 900, "percent_of_heat": 2.2}, {"branch": 2, "at": "q = (0, 0, 1/13)", "equivalent_wavevectors": 2, "frequency_cm-1": 12, "speed_km_per_s": 2.7, "lifetime_ps": 900, "percent_of_heat": 2.2}, {"branch": 2, "at": "q = (1/17, 0, 1/13)", "equivalent_wavevectors": 8, "frequency_cm-1": 15, "speed_km_per_s": 2.3, "lifetime_ps": 310, "percent_of_heat": 2.1}, {"branch": 2, "at": "q = (1/17, 0, 0)", "equivalent_wavevectors": 4, "frequency_cm-1": 15, "speed_km_per_s": 3.0, "lifetime_ps": 240, "percent_of_heat": 1.7}, {"branch": 3, "at": "q = (0, 0, 1/13)", "equivalent_wavevectors": 2, "frequency_cm-1": 21, "speed_km_per_s": 4.5, "lifetime_ps": 240, "percent_of_heat": 1.7}, {"branch": 2, "at": "q = (2/17, 1/17, 1/13)", "equivalent_wavevectors": 16, "frequency_cm-1": 29, "speed_km_per_s": 2.9, "lifetime_ps": 97, "percent_of_heat": 1.5}], "heat_capacity_weighted_anharmonic_linewidth_percent_of_frequency": 1.3, "cubic_forces_at_classical_thermal_displacements_percent_of_harmonic": 21, "four_phonon_percent_of_heat_carrying_phonons_scattering": 14, "tunnelling_percent_of_conductivity": 1}, "ground_state": {"method": "r²SCAN", "program": "dft", "energy_above_hull_meV_per_atom": 17, "magnetic_order": "none"}, "notes_on_the_results": {"notes": ["The conductivity would be 18% higher without four-phonon scattering, and 4% lower in the relaxation-time approximation.", "Our own correction for the longest sound waves, which phono3py's mesh samples poorly, gives 10% of the conductivity.", "By the fitted force constants, the lowest optical mode at Γ is 87 cm⁻¹, moving the atoms mostly perpendicular to c, with 38% of its kinetic energy on S, 32% on Mg and 30% on Cd; and the lowest mode of the waves that double the cell, at R, is 43 cm⁻¹, moving the atoms mostly perpendicular to c, with 84% of its kinetic energy on Cd and 16% on S.", "A separate calculation of its harmonic spectrum, by frozen waves, found no imaginary mode at its own wavevectors.", "The remaining notes are on the crystal's structure and ground state.", "Learned potentials relaxed some other structures of this formula and put them higher, and DFT didn't calculate them, so one may still be lower."]}, "run_times": {"this_property": ["Drawing of randomly displaced supercells: 1 s on 4 vCPUs (AMD EPYC).", "r²SCAN single point, 116 runs: from 8 s (16 atoms, 2×2×2 k-mesh) to 26 s (28 atoms, 12 k-points) on 4 vCPUs (AMD EPYC), summing to 33 min.", "r²SCAN single point, 16 runs: from 9 s (28 atoms, 16 k-points) to 18 s (32 atoms, 3×3×3 k-mesh) on 16 vCPUs (AMD EPYC), summing to 3.3 min.", "r²SCAN DFPT permittivity and Born charges with their ground state (4 atoms, 150 k-points, further k-points of its own for the field's response): 27 s on 4 vCPUs (AMD EPYC).", "phono3py and FourPhonon, phonon Boltzmann transport with three-phonon scattering and randomly sampled four-phonon processes, after a fit of force constants to given forces (4 atoms, 3,757 three-phonon q-points): 2.2 min on 16 vCPUs (AMD EPYC).", "Together these used 3.7 vCPU-hours."]}}